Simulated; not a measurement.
{"formula": "Sr6Rh2Sn", "space_group": "Immm", "property": "relaxed structure and formation energy", "method": {"name": "r²SCAN", "program": "dft", "known_error": "On alloys and other crystals with few anions or none in our tests, it missed measured formation enthalpies by 0.05 eV per atom and volumes by 1.5% on average. Its competing phases and elements may have used any of our builds. Put on one zero, their energies agreed within 0.13 meV per atom in nine of ten, but about one magnetic run in fifty ended in another state."}, "notes": ["The values with spin–orbit coupling rest on a further run, with no atom moved and the spins started along c. All the others leave it out.", "The hull is built from a list of measured and predicted phases of these elements, in the same method. Most of those were relaxed by a learned potential and then loosely by DFT, which in a few left the potential's cell as it was.", "In our tests the cohesive energies of 22 transition metals missed by 0.4 eV per atom on average, and a compound carries its elements' errors in proportion.", "The states at the Fermi level are averaged over about 0.1 eV.", "A label such as Sr1 counts that element's sites, in the structure's order.", "The formation energy is relative to fcc Sr (ferromagnetic in r²SCAN, unlike the real metal; the moments lower that metal by about 8 meV per Sr atom), fcc Rh and grey Sn.", "Our list of phases has no other structure of this formula, so none was compared.", "r²SCAN puts grey tin, the reference for Sn, about 0.1 eV per atom too far below white tin, the metal (against the real difference in Mehl et al., arXiv:2010.07168). So a metal's formation energy can be about 0.1 eV too high for each Sn atom, as our fit to measured intermetallics also finds, with a wide scatter. That changes its energy above the hull only where elemental Sn is a competing phase.", "The magnetic orders were compared without spin–orbit coupling, which is strong on Rh, and can change which is lowest.", "r²SCAN can give a metal moments that are too large, or that the real one lacks, and can choose the wrong order."], "structure": {"cell": {"a": 10.346, "b": 10.414, "c": 11.307}, "sites": [["Sr", "8l", 0, 0.2972, 0.2336], ["Sr", "8m", 0.1888, 0, 0.171], ["Sr", "8n", 0.2913, 0.3186, 0], ["Rh", "4g", 0, 0.1303, 0], ["Rh", "4i", 0, 0, 0.3869], ["Sn", "2b", 0, 0.5, 0.5], ["Sn", "2d", 0.5, 0, 0.5]], "relaxed_in": "r²SCAN", "before_relaxation": {"source": "a calculated one from the Alexandria database", "space_group": "Immm", "cell": {"a": 10.289, "b": 10.407, "c": 11.378}, "sites": [["Sr", "8l", 0, 0.299, 0.237], ["Sr", "8m", 0.186, 0, 0.1678], ["Sr", "8n", 0.2887, 0.3192, 0], ["Rh", "4g", 0, 0.1459, 0], ["Rh", "4i", 0, 0, 0.384], ["Sn", "2b", 0, 0.5, 0.5], ["Sn", "2d", 0.5, 0, 0.5]]}}, "values": {"formation_energy_eV_per_atom": -0.349, "energy_above_hull_meV_per_atom": 39, "cohesive_energy_eV_per_atom": 3.12, "band_gap_eV": 0.0, "states_at_fermi_level_per_eV_per_atom": 0.32, "unenhanced_sommerfeld_coefficient_mJ_per_K2_per_mol_of_atoms": 0.75, "density_g_per_cm3": 4.64, "volume_Å3_per_atom": 33.84, "magnetic_order": "ferromagnetic", "kind_of_order_is_decided_in_this_method": true, "net_moment_μB_per_formula_unit": 1.15, "formation_energy_with_spin_orbit_eV_per_atom": -0.347, "band_gap_with_spin_orbit_eV": 0.0, "states_at_fermi_level_with_spin_orbit_per_eV_per_atom": 0.32, "dimensions_of_bonding": 3, "is_polar": false, "nearest_neighbours_Å": {"Rh–Rh": 2.56, "Sr–Rh": 3.07, "Sr–Sn": 3.38}, "neighbours": {"Sr1": "2 Rh at 3.16 and 3.55 Å, 2 Sn at 3.38 and 3.68 Å and 8 Sr at 3.73 to 4.01 Å", "Sr2": "3 Rh (2 at 3.07 and 1 at 3.13 Å), 8 Sr at 3.73 to 4.00 Å and 1 Sn at 3.76 Å", "Sr3": "3 Rh (2 at 3.14 and 1 at 3.60 Å, the nearest two 48° apart), 2 Sn at 3.56 and 3.96 Å and 7 Sr at 3.78 to 4.01 Å", "Rh1 and Rh2": "1 Rh at 2.56 to 2.71 Å and 8 Sr (6 at 3.07 to 3.16 and 2 at 3.55 to 3.60 Å)", "Sn1": "12 Sr (4 at 3.68, 4 at 3.76 and 4 at 3.96 Å) [icosahedron]", "Sn2": "8 Sr (4 at 3.38 and 4 at 3.56 Å)"}, "shortest_distances_of_other_pairs_Å": {"Rh–Sn": 3.85}, "lowest_mixture_of_other_formulas": [{"formula": "Sr5Rh2", "space_group": "C2/c", "share_of_atoms": 0.583, "formation_energy_eV_per_atom": -0.195, "structure_is_from": "Alexandria"}, {"formula": "Sr2Sn", "space_group": "Pnma", "share_of_atoms": 0.333, "formation_energy_eV_per_atom": -0.753, "structure_is_from": "the Materials Project"}, {"formula": "SrRh2", "space_group": "Fd-3m", "share_of_atoms": 0.083, "formation_energy_eV_per_atom": -0.278, "structure_is_from": "the Materials Project"}], "energy_above_that_mixture_meV_per_atom": 39}, "notes_on_the_results": {"notes": ["DFT reaches this structure both by itself and after a learned potential has taken the relaxation's first steps. No distortion of lower symmetry was looked for, except any that an order of spins or orbitals brings, so the crystal may be unstable against one."]}, "run_times": {"relaxation_and_ground_state": ["The learned potential PET-MAD, first guess at the structure, which DFT may not use (18 atoms): 10 s on 4 vCPUs (AMD EPYC).", "r²SCAN single point, 3 runs (18 atoms): from 19 s (72 k-points, light settings) to 53 s (16 k-points, spin-polarised) on 4 vCPUs, summing to 1.7 min.", "r²SCAN single point, 9 runs (spin-polarised): from 19 s (18 atoms, 96 k-points, light settings) to 5.7 min (72 atoms, 24 k-points, light settings) on 16 vCPUs, summing to 16 min.", "r²SCAN relaxation, 3 runs (spin-polarised): from 16 s (18 atoms, 3×3×3 k-mesh, 4 steps) to 2.6 min (36 atoms, 32 k-points, 5 steps) on 16 vCPUs (AMD EPYC), summing to 4.0 min.", "r²SCAN single point, 3 runs (spin-polarised, light settings): from 92 s (18 atoms, 72 k-points) to 2.8 min (36 atoms, 48 k-points) on 16 vCPUs (AMD EPYC), summing to 6.1 min.", "r²SCAN single point with band energies (18 atoms, 192 k-points, bands at 92 k-points, spin-polarised): 96 s on 16 vCPUs (AMD EPYC).", "r²SCAN single point with density of states (18 atoms, 32 k-points, 256-point k-mesh for the density of states, spin-polarised): 31 s on 16 vCPUs (AMD EPYC).", "r²SCAN+SOC single point with density of states (18 atoms, 32 k-points, 256-point k-mesh for the density of states): 86 s on 16 vCPUs (AMD EPYC).", "Together these used 8.2 vCPU-hours."]}}